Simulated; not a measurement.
{"formula": "CaCo(SO4)2", "space_group": "C2/m", "property": "effective masses", "method": {"name": "r²SCAN+U without spin–orbit coupling or phonons, as the bare bands' conductivity masses, averaged over each edge's carriers at 300 K", "program": "The DFT code and BoltzTraP2 26.3.1"}, "notes": ["A carrier's mass is the harmonic mean over directions.", "The distance to the next band is the least at one k-point, among the states within 0.1 eV of the edge.", "The masses are averaged over magnetic domains.", "The moments are held in their order, which a real crystal may have lost at 300 K. Another order, even of nearly the same energy, can halve or double a heavy mass.", "Values are capped at 50 mₑ. A heavier mass is only rough, and the interpolation's noise can make it far too light.", "These masses can depend strongly on the U, and with the same U two codes differed by a quarter in one of our tests. Real carriers in such a crystal may hop as small polarons, which are left out.", "The remaining notes are on the crystal's structure and ground state.", "In our tests on oxides, the gap in r²SCAN with a U missed measured ones by 0.5 eV on average, and was about as often too wide as too narrow.", "r²SCAN+U can choose the wrong magnetic order, or give one to a crystal that really has none."], "caution": "Some of these results are doubtful; see the notes after them.", "values": {"electron_mass_mₑ": "over 50", "electron_masses_by_direction_mₑ": {"at 9° from the normal to the bc plane": "over 50", "along b": "over 50", "at 9° from c": "over 50"}, "electron_density_of_states_mass_mₑ": 36, "effective_density_of_conduction_states_at_300_K_per_cm3": 5.5e+21, "distance_to_the_next_conduction_band_of_its_spin_eV": 0.97, "hole_mass_mₑ": 28, "hole_masses_by_direction_mₑ": {"along b": 21, "at 8° from a": 26, "at 8° from the normal to the ab plane": 45}, "hole_density_of_states_mass_mₑ": 14, "effective_density_of_valence_states_at_300_K_per_cm3": 1.2e+21, "distance_to_the_next_valence_band_of_its_spin_eV": 0.08}, "structure": {"cell": {"a": 8.007, "b": 5.241, "c": 7.084, "beta": 92.75}, "sites": [["Ca", "2a", 0, 0, 0], ["Co", "2c", 0, 0, 0.5], ["S", "4i", 0.3626, 0, 0.7297], ["O", "4i", 0.248, 0, 0.5631], ["O", "4i", 0.2797, 0, 0.9103], ["O", "8j", 0.0294, 0.2675, 0.2745]], "relaxed_in": "r²SCAN+U (U = 2.3 eV on Co)", "starting_structure": "a calculated one from the Alexandria database"}, "ground_state": {"method": "r²SCAN+U", "program": "dft", "energy_above_hull_meV_per_atom": 17, "magnetic_order": "antiferromagnetic"}, "notes_on_the_results": {"notes": ["Electrons: 1700 mₑ at 9° from the normal to the bc plane, 3200 along b and 4800 at 9° from c, with a harmonic mean of 2700. Their density-of-states mass, with all bands and valleys, is 36.5 mₑ. At the edge's own wavevector, the next band of its spin lies 1.00 eV higher. Among the states within 0.1 eV of the edge, that vertical distance falls to about 0.97 eV.", "The magnetic cell is twice as large as the crystal's primitive cell. That folds the bands, so the next band can be the same one, brought from another wavevector."], "on_the_method": {"known_error": "We have no test on magnets or on bands as narrow as its electrons' and holes', whose masses depend strongly on the functional and the U, and whose real carriers often hop as small polarons."}}, "run_times": {"this_property": ["r²SCAN+U single point with band energies, 4 runs (24 atoms, 144 k-points, spin-polarised): from 52 s (bands at 158 k-points) to 2.0 min (bands at 320 k-points) on 16 vCPUs (AMD EPYC), summing to 5.2 min.", "BoltzTraP2, band interpolation and Boltzmann transport (24 atoms, 10 bands, 223 irreducible k-points): 5 s on 4 vCPUs (Intel Xeon).", "Together these used 84 vCPU-minutes."]}}